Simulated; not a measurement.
{"formula": "Zr2TiZnC", "space_group": "P4/mmm", "property": "optical response and colour of a metal", "method": {"name": "r²SCAN", "program": "dft", "known_error": "In our tests on 21 metals, its reflectance near 633 nm missed the measured one by 4 percentage points in the median, but by 19 to 28 in copper, TiN and AuAl₂, and in an earlier test by 38 in VN."}, "notes": ["The spectrum is that of independent particles, without local fields or spin–orbit coupling. The free electrons' damping isn't calculated, but taken as 0.1 eV. The transitions between bands are smeared by 0.1 eV, and their lifetimes, which would smooth peaks and dips, are left out.", "A reflectance is a flat surface's at normal incidence, and the colour is that of its mirror reflection in daylight. They and ε are means over polarisations. The film is free-standing and has that mean ε, and the sunlight is AM1.5G. The sphere is far smaller than the wavelength, and a value for a range is a mean over photon energy. The dip is the lowest clear local minimum from 390 to 750 nm, and its place is only rough.", "These are the figures of the magnetic order that is given, and can change much with that order. The plasma energy and colour can be far off if the moments are false.", "The lowest plasmon is taken as the first energy at which ε₁ rises through zero with an ε₂ under 2, or under 5 if that zero is sharp. The strongest peak of energy loss can lie far higher. Over 8 eV ε₁ often grazes zero, so the plasmon can be many eV wide, and another zero could have counted. Its energy hasn't been tested against measurement."], "caution": "The crystal's structure or ground state is in some doubt; see the notes after the results.", "structure": {"cell": {"a": 4.513, "c": 4.172}, "sites": [["Zr", "2e", 0, 0.5, 0.5], ["Ti", "1a", 0, 0, 0], ["Zn", "1c", 0.5, 0.5, 0], ["C", "1b", 0, 0, 0.5]], "relaxed_in": "r²SCAN", "starting_structure": "a calculated one from the Alexandria database"}, "values": {"unscreened_plasma_energy_of_free_electrons_eV": 1.73, "least_unscreened_plasma_energy_over_polarisations_eV": 1.4, "polarisation_of_plasmon_and_onset": "across c", "lowest_plasmon_eV": 16.34, "interband_onset_eV": null, "reflectance_percent": {"450 nm": 51, "550 nm": 49, "633 nm": 49, "650 nm": 50}, "permittivity_at_633_nm": {"ε1": 7.4, "ε2": 19}, "dip_in_reflectance": {"wavelength_nm": 420, "reflectance_percent": 47}, "interband_ε2": {"0.5 eV": 50, "0.75 eV": 18, "1 eV": 17, "1.25 eV": 18, "1.5 eV": 19, "2 eV": 18, "3 eV": 16, "5 eV": 11}, "colour_CIELAB": {"L*": 75, "a*": -1, "b*": -2, "C*": 2}, "sunlight_absorbed_by_an_opaque_piece_percent": 50, "daylight_through_a_10_nm_film_percent": 22, "width_of_hyperbolic_range_eV": 0.0, "absorption_of_a_small_sphere_in_water_um2_per_um3": {"400 to 700 nm": 12, "700 to 1350 nm": 4.3}, "mean_interband_ε2_from_800_to_2500_nm": 21}, "ground_state": {"method": "r²SCAN", "program": "dft", "energy_above_hull_meV_per_atom": 73, "magnetic_order": "antiferromagnetic"}, "notes_on_the_results": {"notes": ["The free electrons' plasma energy is 1.73 eV (1.9 across c and 1.4 along c). The plasmon is given for light polarised across c, where the crystal conducts best. That polarisation's ε₁ first rises through zero at 0.13 eV, but with an ε₂ of 232 that is too damped to count as a plasmon. The lowest zero that is sharp, or has little loss, is the plasmon at 16.34 eV.", "Up to 8 eV, the mean ε₂ of the transitions between bands has local peaks of 22 at 1.8 eV and 11 at 5.2 eV. For light polarised across c, the ε₂ of the transitions between bands is already over 1 at 0.3 eV, the lowest energy that is looked at, so no onset is given. A clear window, in which it stays under 1 just above the plasmon, is looked for only where the plasmon lies under 5 eV.", "At 633 nm, depending on the polarisation, it reflects 50% across c and 47% along c, a contrast of 3 points.", "Between 0.5 and 5 eV, a small sphere of it in water absorbs with its most prominent peak at 4.22 eV, where its cross-section for each volume is 50 μm² per μm³ and ε is −0.69 + 7.5i for the polarisation that absorbs most. The sphere's plasmon needs ε₁ near −3.5 and a small ε₂.", "From 3.09 eV to 3.44 eV, ε₁ is negative for one polarisation and positive for another, and that is the widest of several such stretches. But to count as hyperbolic it has to be larger in size than ε₂ in both, and no such range is 0.05 eV wide. Within that stretch it comes nearest at 3.28 eV, where ε is −3.0 + 15i across c and 2.9 + 15i along c.", "The remaining notes are on the crystal's structure and ground state.", "Only some starts reach its moments, and DFT often gives such a metal moments that the real one lacks, so this one's may not be real."]}, "run_times": {"this_property": ["r²SCAN single point with independent-particle optics (10 atoms, 8×8×8 k-mesh, 134 bands, k·p interpolation between the k-points, spin-polarised): 3.2 min on 4 vCPUs (AMD EPYC)."]}}